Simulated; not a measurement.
{"formula": "NiHf2S4", "space_group": "Fd-3m", "property": "optical response and colour of a metal", "method": {"name": "r²SCAN", "program": "dft", "known_error": "In our tests on 21 metals, its reflectance near 633 nm missed the measured one by 4 percentage points in the median, but by 19 to 28 in copper, TiN and AuAl₂, and in an earlier test by 38 in VN."}, "notes": ["The spectrum is that of independent particles, without local fields or spin–orbit coupling. The free electrons' damping isn't calculated, but taken as 0.1 eV. The transitions between bands are smeared by 0.1 eV, and their lifetimes, which would smooth peaks and dips, are left out.", "A reflectance is a flat surface's at normal incidence, and the colour is that of its mirror reflection in daylight. They and ε are means over polarisations. The film is free-standing and has that mean ε, and the sunlight is AM1.5G. The sphere is far smaller than the wavelength, and a value for a range is a mean over photon energy. The dip is the lowest clear local minimum from 390 to 750 nm, and its place is only rough."], "caution": "Some of these results are doubtful; see the notes after them.", "structure": {"origin_choice": 2, "cell": {"a": 10.208}, "sites": [["Ni", "8a", 0.125, 0.125, 0.125], ["Hf", "16d", 0.5, 0.5, 0.5], ["S", "32e", 0.2498, 0.2498, 0.2498]], "relaxed_in": "r²SCAN", "starting_structure": "a calculated one from the Alexandria database"}, "values": {"unscreened_plasma_energy_of_free_electrons_eV": null, "lowest_plasmon_eV": null, "interband_onset_eV": null, "reflectance_percent": {"450 nm": 27, "550 nm": 28, "633 nm": 41, "650 nm": 44}, "permittivity_at_633_nm": {"ε1": -0.66, "ε2": 8.3}, "dip_in_reflectance": {"wavelength_nm": 500, "reflectance_percent": 23}, "interband_ε2": {"0.5 eV": 17, "0.75 eV": 18, "1 eV": 22, "1.25 eV": 26, "1.5 eV": 20, "2 eV": 8.0, "3 eV": 7.1, "5 eV": 6.4}, "plasmonic_quality_−ε1/ε2_at_633_nm": 0.08, "colour_CIELAB": {"L*": 62, "a*": 14, "b*": 6, "C*": 15}, "sunlight_absorbed_by_an_opaque_piece_percent": 57, "daylight_through_a_10_nm_film_percent": 56, "absorption_of_a_small_sphere_in_water_um2_per_um3": {"400 to 700 nm": 19, "700 to 1350 nm": 6.7}, "mean_interband_ε2_from_800_to_2500_nm": 21}, "ground_state": {"method": "r²SCAN", "program": "dft", "energy_above_hull_meV_per_atom": 72, "magnetic_order": "none"}, "notes_on_the_results": {"notes": ["In this method it is a semimetal, whose few free carriers depend on how the Fermi level is smeared. Their plasma energy comes out about 1.1 eV, which is too rough to count as a value, and the plasmon gets none either.", "Up to 8 eV, the mean ε₂ of the transitions between bands has local peaks of 27 at 1.2 eV, 9.4 at 3.3 eV, 6.4 at 5.0 eV and 10 at 7.1 eV. It is already over 1 at 0.3 eV, the lowest energy that is looked at, so no onset is given.", "Between 0.5 and 5 eV, a small sphere of it in water absorbs with its most prominent peak at 2.18 eV, where its cross-section for each volume is 26 μm² per μm³ and ε is 0.52 + 6.2i. By 5 eV that cross-section has risen further, to 39. The sphere's plasmon needs ε₁ near −3.5 and a small ε₂.", "The remaining notes are on the crystal's structure and ground state.", "Another structure of this formula, one built by analogy with a form of NiZr₂S₄, in space group Cm, lies 59 meV per atom below the crystal."]}, "run_times": {"this_property": ["r²SCAN single point with independent-particle optics (14 atoms, 6×6×6 k-mesh, 203 bands, k·p interpolation between the k-points): 44 s on 4 vCPUs (AMD EPYC)."]}}